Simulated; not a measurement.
{"formula": "TlMnSbCl6", "space_group": "P312", "property": "magnetic ground state among collinear orders", "method": {"name": "r²SCAN+U+rVV10 (U = 1.7 eV on Mn)", "program": "dft", "known_error": "On oxides and halides with a U in our tests, it told rightly whether a magnet has a net moment or is an antiferromagnet in 158 of 184, missed measured ordered moments by 0.3 μB on average, and gave an order to 10 of 11 that really have none. Its competing phases and elements may have used any of our builds. Put on one zero, their energies agreed within 0.13 meV per atom in nine of ten, but about one magnetic run in fifty ended in another state."}, "notes": ["The moments are spins alone, and a site's is that within a sphere whose radius is about 0.4 of its atom's shortest bond.", "The values with spin–orbit coupling rest on a further run, with no atom moved and the spins started along c. All the others leave it out.", "In our tests on five chlorides and bromides, the gap in r²SCAN with a U was up to 1.5 eV too narrow.", "With spin–orbit coupling a gap in r²SCAN+U+rVV10 is usually too narrow, so it needn't be nearer the real one than the gap without."], "caution": "Some of these results are doubtful; see the notes after them.", "values": {"magnetic_order": "antiferromagnetic", "kind_of_order_is_decided_in_this_method": true, "net_moment_μB_per_formula_unit": 0.0, "site_moments_μB": {"Mn": [4.5, -4.5]}, "with_spin_orbit": {"sizes_of_spin_moments_μB": {"Mn": 4.5}}, "without_it_on_the_same_k_points": {"sizes_of_spin_moments_μB": {"Mn": 4.5}}, "list_of_orders": [{"order": "the ground state's order (spins opposed in all of the Mn–Mn pairs at 6.72 Å and 2/3 at 6.77 Å)", "energy_meV_per_magnetic_atom": -0.5}, {"order": "spins opposed in none of the Mn–Mn pairs at 6.72 Å and 2/3 at 6.77 Å", "energy_meV_per_magnetic_atom": -0.5}, {"order": "spins opposed in all of the Mn–Mn pairs at 6.72 Å and none at 6.77 Å", "energy_meV_per_magnetic_atom": -0.4}, {"order": "parallel spins", "energy_meV_per_magnetic_atom": 0}]}, "structure": {"cell": {"a": 6.774, "c": 6.724}, "sites": [["Tl", "1a", 0, 0, 0], ["Mn", "1d", "1/3", "2/3", 0.5], ["Sb", "1f", "2/3", "1/3", 0.5], ["Cl", "6l", 0.0131, 0.3805, 0.7218]], "relaxed_in": "r²SCAN+U+rVV10 (U = 1.7 eV on Mn)", "starting_structure": "a calculated one from the Alexandria database"}, "ground_state": {"method": "r²SCAN+U+rVV10", "program": "dft", "energy_above_hull_meV_per_atom": 52}, "notes_on_the_results": {"notes": ["By their coarse meshes of k-points, the list's energies can be several meV off.", "The lowest orders that were compared lie within 1 meV per magnetic atom of each other, so in this method the crystal would order only below about 10 K, if at all, unless other pairs of spins couple more strongly.", "Spins are opposed in all of the Mn–Mn pairs at 6.72 Å and in 2/3 at 6.77 Å. The spins form alternating (101) layers, 4.4 Å apart. With its spins parallel, the net moment is 5.00 μB per formula unit, which counts the spin outside the spheres too.", "This is the lowest state found from four collinear starts. The list's distances and energies, per Mn, are from rougher runs with fewer k-points, on the structure relaxed from parallel spins. With the full k-points, and relaxed only where that promised a gain, this state lies 0.5 meV per Mn below parallel spins. Relaxing this order promised next to no gain, so its structure is the one to which the parallel start relaxed."]}}